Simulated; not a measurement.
{"material": "amorphous SiO₂/largely crystalline HfO₂ with an oxide layer of 50% In and 50% Sn", "family": "dipole layers between amorphous silica and largely crystalline hafnia", "design": {"dopant": "Sn", "codopant": "In", "share": 50}, "added_cations_1e14_per_cm2": {"In": 3.63, "Sn": 3.63}, "method": "Learned potentials made this structure. NEP89 quenched the two films, and PET-MAD relaxed them, and then, with every mass set to 25 u, melted the middle of the stack at 5000 K, held it at 3200 K for 4.5 ps, cooled it to 1400 K in 9 ps and then to 100 K, and relaxed it. r²SCAN at 500 eV (PAW, Γ point, dipole correction) then relaxed it for up to 12 steps, towards 0.12 eV/Å. Atoms tagged 0 stayed where the potentials put them, and those tagged 2 moved as one body. The undoped stacks' and crystalline oxides' values were calculated beforehand in the DFT code, with the same PAW files. A threshold shift is the vacuum step of a blank, which is the same stack with a layer of HfO₂, less this stack's.", "check_against_measurements": "This method missed its check: for six elements, differences between mean shifts were 0.32 V off, where 0.25 was allowed and predicting no change gives 0.44. That supports a large change's direction, and not its size. The other quantities are unchecked. No measured shift was compared for In. No measured shift was compared for Sn.", "limits": "There is no silicon channel, gate metal or fixed charge, and the layer was put at the interface by hand. The potentials have no explicit long-range electrostatics. PET-MAD's energies favour large dipoles more than r²SCAN's do, so it probably exaggerates differences between layers. The slab's free faces can set its gap. The melt's height is fixed by an assumed volume for each oxide, which the added thickness mostly repeats.", "note": "This is one small glass. Its step scatters from glass to glass by 0.6 to 1.2 V, depending on the layer, so only the mean of many is a prediction. A state's shares are as the DFT code divides it among the atoms, and another division would give other shares.", "zero_of_the_shifts": "The blank only adds HfO₂ to HfO₂, which should shift nothing, yet its vacuum step lies 0.26 ± 0.05 V from that of the stack with no layer, for an unknown cause. So the zero of these shifts is unsure by about that much, and those from the blank were mostly more negative than the measured ones. This layer's mean shift is negative from the blank and positive from the stack with no layer, so the calculation doesn't show which way it moves a threshold.", "threshold_shift_of_all_cells_V": {"mean": -0.106, "standard_error": 0.069, "cells": 125, "mean_from_the_stack_with_no_layer": 0.149}, "r2SCAN": {"vacuum_step_hafnia_less_silica_eV": -0.283, "slab_gap_eV": 2.014, "highest_filled_state_shares": {"Si": 0.0, "O": 0.94, "Hf": 0.05, "In": 0.0, "Sn": 0.0}, "lowest_empty_state_shares": {"Si": 0.06, "O": 0.59, "Hf": 0.01, "In": 0.07, "Sn": 0.28}, "threshold_shift_V": -1.257, "largest_force_left_eV_per_angstrom": 0.114, "dopants": {"In": {"effective_coordination_number": 4.02, "oxygen_bond_angstrom": 2.076, "share_of_its_oxygens_on_Si": 0.53, "share_of_its_oxygens_on_Hf": 0.35}, "Sn": {"effective_coordination_number": 5.12, "oxygen_bond_angstrom": 2.035, "share_of_its_oxygens_on_Si": 0.6, "share_of_its_oxygens_on_Hf": 0.45}}, "Si_O_Si_bridges": 38, "oxygens_on_one_Si": 20, "O_O_bonds": 0}, "structure_from_the_learned_potentials": {"cell_angstrom": [10.5, 10.5, 30.0], "elements": "Si O Si O O O O Si Si Si O Si Si O O O O O Si O O O Si Si O O Si O O Si Si O Si O O O O O Si O O Si O O O O O Si Si O O O O Si Si O O O O O O Si Si O O O O Si O Si O O O Hf Hf O Hf Hf O Hf Hf O O O O O O O O O Hf Hf Hf O O O O O O O Hf Hf Hf Hf O O O O Hf O O O Hf O O Hf O O O O O Hf O O O O O Hf O O O O Hf O Hf Hf Hf Hf O O O O O Hf In O In O O O In Sn O O O Sn O O O Sn O O Sn O In O", "tags": "1111100100001101100111010101011000010011100001010010110000011100101110112221112112112111112221111212111212121111121222121121221211121111121112211111111111111111111111", "positions_angstrom": [[6.708, 5.228, 9.753], [0.79, 9.72, 15.653], [1.205, 2.692, 10.578], [5.826, 8.836, 11.587], [7.195, 0.91, 9.883], [4.228, 0.771, 6.314], [3.615, 0.023, 8.669], [10.309, 6.497, 10.487], [8.544, 1.323, 6.43], [1.654, 8.799, 6.935], [7.317, 7.693, 6.412], [6.32, 3.353, 6.467], [8.952, 5.537, 12.892], [7.302, 3.725, 10.004], [10.498, 6.438, 8.856], [6.461, 6.159, 11.086], [9.287, 5.428, 11.231], [3.289, 8.769, 6.765], [4.272, 9.977, 7.284], [3.634, 4.788, 11.047], [10.258, 8.372, 13.587], [8.16, 7.024, 13.004], [1.027, 1.058, 6.146], [6.433, 2.37, 9.529], [3.034, 5.487, 8.331], [5.065, 2.148, 10.363], [7.544, 6.204, 7.054], [9.694, 7.945, 11.044], [8.376, 9.32, 8.295], [5.099, 2.006, 14.067], [0.997, 9.232, 14.109], [3.107, 3.1, 7.441], [0.102, 6.146, 7.276], [7.594, 2.522, 5.882], [7.888, 10.376, 6.015], [10.178, 2.485, 10.992], [9.104, 5.886, 6.747], [1.35, 9.315, 8.476], [3.206, 4.044, 12.419], [9.602, 10.454, 10.378], [4.278, 7.138, 10.021], [2.081, 4.222, 7.976], [1.308, 1.248, 7.751], [0.946, 4.78, 6.968], [2.177, 1.953, 5.368], [3.616, 1.224, 17.919], [8.712, 1.345, 8.075], [5.336, 7.304, 11.303], [7.343, 9.203, 7.015], [6.665, 4.953, 6.474], [6.677, 2.202, 14.112], [1.139, 9.95, 5.888], [5.335, 6.868, 18.053], [3.943, 5.547, 9.651], [8.544, 0.18, 9.199], [5.803, 9.532, 7.406], [6.145, 2.661, 7.945], [0.892, 7.412, 6.626], [7.179, 6.339, 8.633], [7.998, 4.528, 13.683], [1.389, 3.735, 9.366], [9.074, 8.252, 12.519], [2.012, 0.276, 8.863], [4.918, 3.121, 5.63], [1.321, 6.37, 11.018], [10.025, 1.533, 5.786], [1.889, 1.254, 10.162], [7.763, 0.011, 16.451], [5.272, 4.845, 9.134], [3.613, 2.255, 6.14], [4.588, 1.936, 15.596], [2.854, 9.663, 10.994], [2.068, 9.593, 22.784], [9.074, 7.922, 23.914], [0.335, 5.485, 22.305], [9.058, 4.921, 18.448], [9.085, 2.637, 21.846], [8.016, 3.206, 15.171], [9.083, 4.496, 22.811], [0.145, 1.372, 15.28], [5.56, 7.564, 20.007], [7.324, 6.677, 24.042], [6.866, 5.769, 20.186], [7.358, 1.057, 21.488], [5.572, 1.53, 23.488], [6.952, 9.026, 20.045], [6.032, 2.293, 19.493], [3.885, 6.155, 20.416], [4.044, 3.738, 17.785], [4.802, 9.472, 18.44], [3.815, 0.194, 23.321], [7.316, 0.194, 23.332], [5.571, 7.93, 23.907], [8.653, 1.262, 15.993], [3.822, 3.516, 21.299], [8.822, 2.403, 19.664], [6.86, 0.598, 17.701], [3.826, 9.116, 24.624], [2.679, 5.129, 13.54], [9.074, 1.526, 23.504], [0.179, 1.62, 19.325], [0.084, 9.232, 17.624], [3.389, 10.431, 19.558], [3.835, 5.489, 22.304], [0.628, 6.047, 20.294], [2.073, 1.53, 23.486], [10.498, 7.337, 17.666], [2.063, 7.023, 22.107], [7.507, 4.077, 19.137], [4.058, 0.91, 21.397], [2.36, 6.441, 18.439], [3.28, 7.52, 16.177], [2.086, 2.614, 21.758], [5.585, 4.502, 22.801], [10.382, 5.635, 13.591], [0.314, 0.192, 23.331], [5.565, 7.022, 22.101], [3.824, 6.675, 24.044], [5.365, 8.113, 14.593], [0.32, 9.112, 24.632], [4.652, 5.366, 15.48], [7.598, 0.283, 19.621], [7.314, 9.115, 24.632], [2.316, 8.37, 13.714], [2.084, 4.5, 22.802], [0.325, 6.671, 24.051], [9.382, 1.965, 13.707], [7.339, 5.486, 22.304], [0.334, 3.538, 21.278], [3.84, 8.693, 20.585], [0.724, 1.095, 17.382], [5.573, 9.595, 22.772], [2.301, 2.719, 17.231], [6.596, 10.085, 15.416], [0.472, 5.48, 18.331], [2.272, 7.44, 20.118], [5.544, 2.574, 21.669], [2.07, 7.925, 23.912], [1.702, 9.284, 19.105], [6.965, 3.451, 17.083], [0.085, 1.09, 21.473], [9.077, 7.019, 22.106], [9.068, 9.589, 22.786], [3.852, 5.693, 17.276], [2.428, 7.868, 11.628], [8.222, 9.685, 12.714], [5.052, 8.582, 16.672], [9.518, 10.374, 19.1], [7.342, 3.598, 21.288], [1.864, 4.813, 16.625], [1.012, 4.473, 14.756], [6.291, 9.498, 13.514], [1.961, 3.108, 11.966], [8.696, 9.292, 16.839], [0.936, 3.408, 18.54], [9.697, 0.926, 12.106], [4.256, 6.974, 12.464], [2.072, 1.55, 19.984], [1.818, 2.441, 15.256], [5.374, 2.176, 17.509], [4.301, 3.064, 13.111], [4.98, 0.527, 13.174], [3.802, 6.763, 14.4], [0.752, 0.222, 13.377], [4.371, 0.411, 11.054], [9.95, 3.387, 15.7]]}, "structure_after_r2SCAN": {"cell_angstrom": [10.5, 10.5, 30.0], "elements": "Si O Si O O O O Si Si Si O Si Si O O O O O Si O O O Si Si O O Si O O Si Si O Si O O O O O Si O O Si O O O O O Si Si O O O O Si Si O O O O O O Si Si O O O O Si O Si O O O Hf Hf O Hf Hf O Hf Hf O O O O O O O O O Hf Hf Hf O O O O O O O Hf Hf Hf Hf O O O O Hf O O O Hf O O Hf O O O O O Hf O O O O O Hf O O O O Hf O Hf Hf Hf Hf O O O O O Hf In O In O O O In Sn O O O Sn O O O Sn O O Sn O In O", "tags": "1111100100001101100111010101011000010011100001010010110000011100101110112221112112112111112221111212111212121111121222121121221211121111121112211111111111111111111111", "positions_angstrom": [[6.728, 5.216, 9.748], [0.924, 9.766, 15.518], [1.24, 2.72, 10.56], [5.87, 8.879, 11.444], [7.216, 0.918, 9.897], [4.228, 0.771, 6.314], [3.615, 0.023, 8.669], [10.321, 6.495, 10.472], [8.544, 1.323, 6.43], [1.654, 8.799, 6.935], [7.317, 7.693, 6.412], [6.32, 3.353, 6.467], [8.964, 5.61, 12.853], [7.313, 3.712, 10.006], [10.498, 6.438, 8.856], [6.468, 6.162, 11.061], [9.268, 5.458, 11.195], [3.289, 8.769, 6.765], [4.272, 9.977, 7.284], [3.671, 4.819, 10.98], [10.312, 8.434, 13.494], [8.194, 7.107, 12.941], [1.027, 1.058, 6.146], [6.438, 2.366, 9.527], [3.034, 5.487, 8.331], [5.053, 2.14, 10.315], [7.544, 6.204, 7.054], [9.74, 7.966, 10.975], [8.376, 9.32, 8.295], [5.254, 2.051, 13.888], [1.076, 9.277, 13.983], [3.107, 3.1, 7.441], [0.102, 6.146, 7.276], [7.594, 2.522, 5.882], [7.888, 10.376, 6.015], [10.204, 2.511, 10.904], [9.104, 5.886, 6.747], [1.35, 9.315, 8.476], [3.269, 4.072, 12.351], [9.656, 10.475, 10.327], [4.345, 7.16, 9.898], [2.081, 4.222, 7.976], [1.308, 1.248, 7.751], [0.946, 4.78, 6.968], [2.177, 1.953, 5.368], [3.758, 1.238, 17.693], [8.712, 1.345, 8.075], [5.371, 7.348, 11.195], [7.343, 9.203, 7.015], [6.665, 4.953, 6.474], [6.844, 2.176, 13.837], [1.139, 9.95, 5.888], [5.521, 6.907, 17.854], [3.997, 5.563, 9.593], [8.544, 0.18, 9.199], [5.803, 9.532, 7.406], [6.145, 2.661, 7.945], [0.892, 7.412, 6.626], [7.179, 6.339, 8.633], [8.008, 4.606, 13.629], [1.393, 3.759, 9.352], [9.126, 8.308, 12.438], [2.012, 0.276, 8.863], [4.918, 3.121, 5.63], [1.323, 6.32, 11.008], [10.025, 1.533, 5.786], [1.945, 1.296, 10.139], [7.918, -0.005, 16.259], [5.309, 4.83, 9.085], [3.613, 2.255, 6.14], [4.789, 2.004, 15.422], [2.795, 9.662, 10.897], [2.256, 9.562, 22.566], [9.262, 7.891, 23.697], [0.523, 5.454, 22.088], [9.205, 4.934, 18.25], [9.264, 2.61, 21.646], [8.138, 3.19, 15.011], [9.271, 4.465, 22.594], [0.309, 1.412, 15.15], [5.769, 7.542, 19.826], [7.512, 6.646, 23.824], [7.04, 5.751, 19.98], [7.546, 1.049, 21.283], [5.76, 1.499, 23.271], [7.136, 9.016, 19.843], [6.193, 2.233, 19.307], [4.066, 6.136, 20.189], [4.217, 3.759, 17.628], [5.002, 9.567, 18.222], [4.003, 0.163, 23.104], [7.504, 0.163, 23.115], [5.759, 7.899, 23.69], [8.798, 1.227, 15.749], [4.017, 3.499, 21.087], [8.983, 2.398, 19.452], [7.046, 0.623, 17.498], [4.014, 9.085, 24.407], [2.753, 5.175, 13.449], [9.262, 1.495, 23.287], [0.343, 1.635, 19.145], [0.231, 9.219, 17.464], [3.559, 10.438, 19.345], [4.023, 5.458, 22.087], [0.796, 6.045, 20.087], [2.261, 1.499, 23.269], [10.635, 7.337, 17.428], [2.251, 6.992, 21.89], [7.687, 4.057, 18.936], [4.211, 0.896, 21.186], [2.51, 6.47, 18.241], [3.414, 7.574, 16.043], [2.288, 2.59, 21.548], [5.773, 4.471, 22.584], [10.402, 5.716, 13.536], [0.501, 0.161, 23.114], [5.753, 6.991, 21.884], [4.012, 6.644, 23.827], [5.485, 8.116, 14.412], [0.508, 9.081, 24.415], [4.792, 5.41, 15.327], [7.751, 0.282, 19.415], [7.502, 9.084, 24.415], [2.378, 8.403, 13.598], [2.272, 4.469, 22.585], [0.513, 6.64, 23.834], [9.549, 2.118, 13.58], [7.527, 5.455, 22.086], [0.521, 3.495, 21.058], [4.038, 8.687, 20.343], [0.882, 1.157, 17.191], [5.761, 9.564, 22.555], [2.447, 2.761, 17.078], [6.718, 10.091, 15.248], [0.62, 5.5, 18.146], [2.457, 7.449, 19.925], [5.733, 2.554, 21.476], [2.258, 7.894, 23.695], [1.868, 9.293, 18.907], [7.114, 3.426, 16.906], [0.277, 1.056, 21.255], [9.265, 6.988, 21.889], [9.256, 9.558, 22.569], [4.017, 5.719, 17.143], [2.423, 7.853, 11.533], [8.28, 9.746, 12.588], [5.223, 8.606, 16.498], [9.676, 10.383, 18.903], [7.526, 3.578, 21.076], [2.025, 4.846, 16.452], [1.07, 4.52, 14.636], [6.357, 9.538, 13.365], [2.003, 3.143, 11.936], [8.842, 9.275, 16.644], [1.086, 3.448, 18.368], [9.716, 0.978, 12.036], [4.271, 7.037, 12.337], [2.262, 1.586, 19.732], [1.954, 2.503, 15.088], [5.521, 2.165, 17.339], [4.413, 3.113, 12.975], [5.03, 0.555, 13.054], [3.9, 6.798, 14.282], [0.805, 0.257, 13.243], [4.308, 0.423, 11.002], [10.053, 3.417, 15.605]]}, "run_times": ["melt and quench of 2 cells with the learned potential PET-MAD, 64 runs (166 atoms): 2,500 to 6,075 s each on 4 vCPUs (AMD EPYC, Intel Xeon).", "r²SCAN relaxation, 127 runs (166 atoms): 131 to 1,155 s each on 16 vCPUs (AMD EPYC, Intel Xeon).", "HSE06 single point, 4 runs (166 atoms): 437 to 1,219 s each on 16 vCPUs (AMD EPYC, Intel Xeon)."]}